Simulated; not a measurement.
{"material": "amorphous SiO₂/largely crystalline HfO₂ with an oxide layer of 75% B and 25% Li", "family": "dipole layers between amorphous silica and largely crystalline hafnia", "design": {"dopant": "Li", "codopant": "B", "share": 75}, "added_cations_1e14_per_cm2": {"B": 5.44, "Li": 1.81}, "method": "Learned potentials made this structure. NEP89 quenched the two films, and PET-MAD relaxed them, and then, with every mass set to 25 u, melted the middle of the stack at 5000 K, held it at 3200 K for 4.5 ps, cooled it to 1400 K in 9 ps and then to 100 K, and relaxed it. r²SCAN at 500 eV (PAW, Γ point, dipole correction) then relaxed it for up to 12 steps, towards 0.12 eV/Å. Atoms tagged 0 stayed where the potentials put them, and those tagged 2 moved as one body. The undoped stacks' and crystalline oxides' values were calculated beforehand in the DFT code, with the same PAW files. A threshold shift is the vacuum step of a blank, which is the same stack with a layer of HfO₂, less this stack's.", "check_against_measurements": "This method missed its check: for six elements, differences between mean shifts were 0.32 V off, where 0.25 was allowed and predicting no change gives 0.44. That supports a large change's direction, and not its size. The other quantities are unchecked. No measured shift was compared for B. No measured shift was compared for Li.", "limits": "There is no silicon channel, gate metal or fixed charge, and the layer was put at the interface by hand. The potentials have no explicit long-range electrostatics. PET-MAD's energies favour large dipoles more than r²SCAN's do, so it probably exaggerates differences between layers. The slab's free faces can set its gap. The melt's height is fixed by an assumed volume for each oxide, which the added thickness mostly repeats.", "note": "This is one small glass. Its step scatters from glass to glass by 0.6 to 1.2 V, depending on the layer, so only the mean of many is a prediction. A state's shares are as the DFT code divides it among the atoms, and another division would give other shares.", "zero_of_the_shifts": "The blank only adds HfO₂ to HfO₂, which should shift nothing, yet its vacuum step lies 0.26 ± 0.05 V from that of the stack with no layer, for an unknown cause. So the zero of these shifts is unsure by about that much, and those from the blank were mostly more negative than the measured ones.", "threshold_shift_of_all_cells_V": {"mean": -0.619, "standard_error": 0.096, "cells": 128, "mean_from_the_stack_with_no_layer": -0.355}, "r2SCAN": {"vacuum_step_hafnia_less_silica_eV": -0.02, "slab_gap_eV": 3.864, "highest_filled_state_shares": {"O": 0.94, "Si": 0.0, "Hf": 0.05, "B": 0.0, "Li": 0.0}, "lowest_empty_state_shares": {"O": 0.68, "Si": 0.3, "Hf": 0.0, "B": 0.01, "Li": 0.01}, "threshold_shift_V": -1.572, "largest_force_left_eV_per_angstrom": 0.069, "dopants": {"B": {"effective_coordination_number": 3.13, "oxygen_bond_angstrom": 1.389, "share_of_its_oxygens_on_Si": 0.38, "share_of_its_oxygens_on_Hf": 0.5}, "Li": {"effective_coordination_number": 3.46, "oxygen_bond_angstrom": 1.932, "share_of_its_oxygens_on_Si": 0.57, "share_of_its_oxygens_on_Hf": 0.43}}, "Si_O_Si_bridges": 43, "oxygens_on_one_Si": 10, "O_O_bonds": 0}, "structure_from_the_learned_potentials": {"cell_angstrom": [10.5, 10.5, 28.0], "elements": "O O O Si O Si O Si O O O Si Si O Si O Si O O Si O O O Si Si O O O Si Si O Si O Si O Si O Si O Si O O Si O Si O O O O Si O O O O O O O O O O Si O Si O Si O O O O O Si O O O O O Hf O Hf Hf Hf Hf O O O O Hf O O Hf O O Hf O O Hf O O Hf O O O Hf O O O O Hf O Hf Hf O O O Hf O Hf O Hf O Hf O O Hf O O O O O O O O O O Hf Hf O Hf O Hf O O Hf O B O O O Li B O B O B O O Li O O B B O", "tags": "000101100101110000010110110111000110101010011011010010101100001101010001111121112211212122222212221121112121221222111212111222212112112122122112111111111111111111", "positions_angstrom": [[5.747, 2.725, 7.514], [1.735, 3.892, 5.545], [0.318, 4.396, 7.691], [6.044, 3.357, 8.96], [6.294, 5.914, 7.374], [4.111, 6.249, 12.563], [2.125, 4.059, 9.735], [0.259, 4.372, 6.064], [9.318, 0.576, 5.283], [8.343, 5.878, 12.033], [5.131, 6.697, 5.278], [0.472, 8.706, 11.776], [0.921, 4.985, 9.099], [4.151, 3.391, 11.552], [8.843, 1.992, 5.943], [10.344, 5.91, 5.661], [7.461, 5.685, 8.476], [9.013, 8.357, 5.923], [1.593, 8.544, 7.647], [6.332, 0.159, 12.799], [6.5, 4.325, 5.323], [5.773, 8.939, 9.595], [9.51, 1.928, 12.358], [5.953, 2.95, 5.924], [1.746, 8.0, 9.141], [5.391, 9.647, 11.832], [3.918, 0.04, 8.51], [10.219, 5.292, 10.167], [9.977, 5.758, 11.718], [4.367, 8.992, 8.798], [9.634, 3.344, 5.454], [9.035, 6.769, 6.125], [1.346, 0.962, 8.316], [3.593, 4.39, 10.392], [5.41, 1.486, 12.744], [6.416, 5.857, 5.744], [0.736, 8.697, 10.172], [2.049, 9.017, 6.165], [6.07, 2.305, 10.187], [10.226, 0.905, 8.346], [6.963, 6.324, 9.848], [4.352, 7.884, 7.616], [3.193, 3.701, 6.273], [1.635, 6.426, 8.927], [7.038, 6.618, 11.421], [0.735, 9.336, 5.307], [3.196, 8.447, 9.81], [5.723, 6.27, 12.299], [9.304, 1.963, 7.512], [5.642, 2.73, 11.737], [8.743, 6.346, 7.698], [9.842, 10.011, 7.62], [10.358, 4.572, 12.685], [4.4, 3.028, 5.36], [9.883, 9.827, 12.042], [3.531, 5.275, 6.754], [4.797, 4.386, 9.287], [3.437, 5.834, 11.137], [7.236, 1.981, 5.608], [2.794, 10.474, 6.272], [9.833, 9.723, 6.02], [7.792, 6.409, 5.17], [9.166, 0.662, 11.451], [6.849, 3.59, 12.351], [3.943, 6.858, 6.38], [9.643, 0.883, 9.891], [7.516, 4.09, 8.793], [0.075, 7.194, 12.12], [2.828, 7.73, 5.567], [3.059, 2.506, 7.395], [2.815, 0.906, 7.625], [7.58, 0.382, 11.758], [9.246, 0.291, 19.218], [3.618, 5.318, 13.754], [10.499, 0.571, 17.006], [0.735, 8.609, 17.665], [0.478, 5.59, 22.4], [0.405, 3.352, 17.306], [9.058, 4.211, 16.88], [0.394, 1.645, 18.578], [2.229, 8.254, 21.295], [7.477, 5.591, 22.4], [7.182, 5.538, 16.947], [2.622, 8.688, 14.91], [7.479, 6.843, 20.816], [5.134, 0.198, 17.536], [9.228, 8.254, 21.298], [5.741, 2.538, 19.181], [7.476, 4.119, 21.012], [5.725, 3.003, 21.302], [0.477, 9.369, 21.012], [9.226, 4.443, 22.827], [7.479, 0.338, 22.406], [7.476, 1.592, 20.824], [7.754, 0.324, 17.124], [0.478, 0.337, 22.406], [5.732, 9.691, 22.827], [2.228, 4.441, 22.83], [8.718, 3.536, 13.145], [2.212, 2.628, 19.072], [7.48, 9.372, 21.009], [5.726, 7.984, 19.062], [7.437, 6.808, 18.603], [7.403, 3.056, 17.305], [5.722, 1.635, 22.778], [1.446, 6.054, 14.514], [2.226, 6.883, 22.768], [0.516, 6.751, 18.675], [5.727, 6.886, 22.77], [3.976, 5.59, 22.398], [5.691, 4.173, 17.671], [3.974, 4.117, 21.01], [9.226, 9.689, 22.83], [9.229, 1.633, 22.778], [2.344, 4.186, 17.406], [9.166, 8.039, 19.157], [9.362, 9.595, 17.672], [2.225, 1.631, 22.781], [6.298, 9.681, 16.27], [5.725, 4.445, 22.824], [3.91, 1.34, 18.619], [4.12, 5.478, 17.189], [1.778, 9.086, 12.696], [2.225, 3.0, 21.305], [0.477, 6.842, 20.815], [3.978, 6.843, 20.815], [2.23, 9.688, 22.825], [5.792, 5.454, 19.146], [9.23, 6.884, 22.772], [7.712, 8.257, 16.91], [2.316, 8.124, 19.249], [0.477, 1.59, 20.823], [2.233, 5.564, 18.984], [2.455, 4.096, 15.398], [9.226, 3.002, 21.304], [4.012, 6.808, 18.7], [3.974, 1.591, 20.823], [5.73, 8.254, 21.296], [9.311, 5.652, 18.418], [3.98, 0.338, 22.405], [3.982, 9.37, 21.012], [9.201, 2.812, 19.126], [7.62, 1.602, 18.699], [0.478, 4.117, 21.013], [2.642, 8.442, 13.593], [2.3, 10.466, 18.401], [3.644, 7.772, 12.913], [9.698, 5.903, 15.541], [3.528, 9.21, 11.577], [2.498, 5.13, 14.567], [1.136, 5.95, 16.84], [6.16, 8.97, 10.911], [3.17, 8.394, 17.226], [0.547, 5.993, 15.584], [4.887, 8.352, 15.663], [7.206, 8.235, 11.405], [8.025, 6.739, 15.728], [6.607, 10.2, 14.302], [4.026, 2.893, 17.332], [3.577, 8.463, 15.91], [2.086, 9.058, 18.098], [8.722, 3.468, 15.029]]}, "structure_after_r2SCAN": {"cell_angstrom": [10.5, 10.5, 28.0], "elements": "O O O Si O Si O Si O O O Si Si O Si O Si O O Si O O O Si Si O O O Si Si O Si O Si O Si O Si O Si O O Si O Si O O O O Si O O O O O O O O O O Si O Si O Si O O O O O Si O O O O O Hf O Hf Hf Hf Hf O O O O Hf O O Hf O O Hf O O Hf O O Hf O O O Hf O O O O Hf O Hf Hf O O O Hf O Hf O Hf O Hf O O Hf O O O O O O O O O O Hf Hf O Hf O Hf O O Hf O B O O O Li B O B O B O O Li O O B B O", "tags": "000101100101110000010110110111000110101010011011010010101100001101010001111121112211212122222212221121112121221222111212111222212112112122122112111111111111111111", "positions_angstrom": [[5.747, 2.725, 7.514], [1.735, 3.892, 5.545], [0.318, 4.396, 7.691], [6.045, 3.354, 8.96], [6.294, 5.914, 7.374], [4.158, 6.289, 12.487], [2.12, 4.057, 9.727], [0.259, 4.372, 6.064], [9.318, 0.576, 5.283], [8.372, 5.903, 12.006], [5.131, 6.697, 5.278], [0.456, 8.707, 11.717], [0.936, 4.998, 9.086], [4.129, 3.365, 11.513], [8.843, 1.992, 5.943], [10.344, 5.91, 5.661], [7.461, 5.685, 8.476], [9.013, 8.357, 5.923], [1.593, 8.544, 7.647], [6.337, 0.157, 12.72], [6.5, 4.325, 5.323], [5.806, 8.942, 9.53], [9.521, 1.908, 12.294], [5.953, 2.95, 5.924], [1.762, 7.985, 9.13], [5.395, 9.655, 11.748], [3.918, 0.04, 8.51], [10.223, 5.361, 10.111], [10.001, 5.767, 11.684], [4.374, 8.993, 8.789], [9.634, 3.344, 5.454], [9.035, 6.769, 6.125], [1.346, 0.962, 8.316], [3.598, 4.384, 10.367], [5.4, 1.472, 12.705], [6.416, 5.857, 5.744], [0.7, 8.664, 10.111], [2.049, 9.017, 6.165], [6.058, 2.294, 10.17], [10.226, 0.905, 8.346], [6.98, 6.339, 9.834], [4.352, 7.884, 7.616], [3.193, 3.701, 6.273], [1.695, 6.412, 8.883], [7.08, 6.662, 11.397], [0.735, 9.336, 5.307], [3.198, 8.461, 9.801], [5.766, 6.331, 12.258], [9.304, 1.963, 7.512], [5.63, 2.73, 11.721], [8.743, 6.346, 7.698], [9.842, 10.011, 7.62], [10.403, 4.534, 12.569], [4.4, 3.028, 5.36], [9.836, 9.79, 11.989], [3.531, 5.275, 6.754], [4.795, 4.378, 9.256], [3.493, 5.845, 11.066], [7.236, 1.981, 5.608], [2.794, 10.474, 6.272], [9.833, 9.723, 6.02], [7.792, 6.409, 5.17], [9.152, 0.644, 11.414], [6.832, 3.608, 12.308], [3.943, 6.858, 6.38], [9.651, 0.873, 9.868], [7.516, 4.09, 8.793], [0.093, 7.197, 12.1], [2.828, 7.73, 5.567], [3.059, 2.506, 7.395], [2.815, 0.906, 7.625], [7.559, 0.396, 11.653], [9.33, 0.246, 18.928], [3.723, 5.325, 13.665], [10.578, 0.521, 16.716], [0.821, 8.558, 17.38], [0.546, 5.539, 22.115], [0.486, 3.284, 17.058], [9.107, 4.1, 16.755], [0.466, 1.576, 18.294], [2.297, 8.204, 21.01], [7.544, 5.54, 22.115], [7.261, 5.451, 16.703], [2.628, 8.72, 14.759], [7.546, 6.792, 20.531], [5.242, 0.138, 17.375], [9.295, 8.203, 21.013], [5.785, 2.502, 18.908], [7.543, 4.068, 20.727], [5.792, 2.952, 21.017], [0.544, 9.319, 20.727], [9.293, 4.392, 22.542], [7.546, 0.288, 22.121], [7.543, 1.542, 20.539], [7.826, 0.232, 16.854], [0.545, 0.287, 22.121], [5.799, 9.641, 22.542], [2.295, 4.39, 22.544], [8.748, 3.525, 13.052], [2.28, 2.582, 18.805], [7.548, 9.321, 20.724], [5.804, 7.946, 18.74], [7.513, 6.746, 18.338], [7.417, 2.956, 17.035], [5.79, 1.584, 22.493], [1.507, 6.021, 14.282], [2.293, 6.832, 22.482], [0.594, 6.715, 18.411], [5.795, 6.835, 22.485], [4.044, 5.54, 22.113], [5.738, 4.114, 17.399], [4.041, 4.067, 20.725], [9.293, 9.639, 22.545], [9.296, 1.582, 22.493], [2.403, 4.118, 17.155], [9.241, 7.992, 18.873], [9.448, 9.542, 17.389], [2.292, 1.58, 22.496], [6.35, 9.562, 16.125], [5.792, 4.394, 22.539], [3.97, 1.305, 18.374], [4.171, 5.421, 16.907], [1.779, 9.13, 12.57], [2.293, 2.95, 21.02], [0.544, 6.792, 20.53], [4.045, 6.792, 20.529], [2.297, 9.638, 22.54], [5.837, 5.408, 18.865], [9.297, 6.833, 22.487], [7.792, 8.154, 16.647], [2.364, 8.066, 18.98], [0.544, 1.54, 20.538], [2.303, 5.508, 18.716], [2.443, 4.012, 15.138], [9.293, 2.952, 21.018], [4.082, 6.744, 18.427], [4.042, 1.541, 20.538], [5.798, 8.204, 21.01], [9.379, 5.599, 18.19], [4.047, 0.287, 22.12], [4.049, 9.32, 20.726], [9.228, 2.768, 18.786], [7.646, 1.514, 18.418], [0.545, 4.067, 20.728], [2.638, 8.463, 13.454], [2.369, 10.413, 18.141], [3.627, 7.796, 12.767], [9.746, 5.794, 15.278], [3.516, 9.33, 11.524], [2.543, 5.088, 14.374], [1.18, 5.89, 16.588], [6.189, 8.987, 10.846], [3.271, 8.354, 17.004], [0.586, 5.918, 15.34], [4.926, 8.301, 15.375], [7.25, 8.274, 11.345], [8.096, 6.635, 15.481], [6.666, 10.156, 14.184], [4.082, 2.82, 17.044], [3.635, 8.436, 15.688], [2.158, 9.008, 17.842], [8.793, 3.344, 14.892]]}, "run_times": ["melt and quench of 2 cells with the learned potential PET-MAD, 64 runs (162 atoms): 2,270 to 5,914 s each on 4 vCPUs (AMD EPYC, Intel Xeon).", "r²SCAN relaxation, 128 runs (162 atoms): 100 to 643 s each on 16 vCPUs (AMD EPYC, Intel Xeon).", "HSE06 single point, 4 runs (162 atoms): 391 to 588 s each on 16 vCPUs (AMD EPYC)."]}